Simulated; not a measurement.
{"formula": "PbSbO2At", "space_group": "Cmcm", "property": "refractive index and optical absorption", "method": {"name": "r²SCAN by independent particles, moved to HSE06's gap, without excitons, local fields, phonons or spin–orbit coupling", "program": "dft", "known_error": "In our tests on 54 crystals with direct gaps over 1.2 eV, it missed the refractive index measured below the gap by 3% on average, while Abbe numbers were about a quarter too high, and absorption near the edge was often only half the measured."}, "notes": ["If p, d or f levels of Pb, Sb and At form a band edge, spin–orbit coupling mixes them, which can brighten a weak or forbidden transition, though not one that parity forbids, and can shrink the spread between polarisations.", "The onsets share the error of HSE06's gap. In our tests on ten halides of Tl or Pb, HSE06 without spin–orbit coupling missed the measured gap by 0.3 eV on average, either way.", "In our tests on five halides of Tl or Pb, HSE06's gap with the coupling was 0.4 to 1.0 eV narrower than the measured one.", "The remaining notes are on the crystal's structure and ground state.", "Nearly all the compounds of At from which the hull is built are copies of like elements' compounds, so a missing competing phase is likelier than usual.", "Spin–orbit coupling, left out unless a result names it, is strong in At. In our r²SCAN tests it raised four astatides' formation energies by 0.2 eV per At atom, lowered KAtF₄'s by as much, and narrowed the astatides' gaps by up to 0.9 eV.", "The gap in r²SCAN is typically 20 to 30% too narrow, by our tests.", "With spin–orbit coupling a gap in r²SCAN is usually too narrow, so it needn't be nearer the real one than the gap without."], "caution": "Some of these results are doubtful; see the notes after them.", "values": {"refractive_index_at_long_wavelengths": 2.59, "electronic_permittivity": 6.72, "refractive_index_at_589_nm": 2.81, "refractive_index_at_589_nm_by_polarisation": {"along a": 2.83, "along b": 2.69, "along c": 2.91}, "birefringence_at_long_wavelengths": 0.163, "birefringence_at_589_nm": 0.217, "abbe_number": null, "onset_of_direct_absorption_at_1_per_μm_eV": 2.71, "onset_above_band_gap_eV": 0.59, "onset_of_direct_absorption_at_10_per_μm_eV": 3.35, "direct_absorption_at_589_nm_per_μm": 0, "efficiency_of_an_ideal_solar_cell_0.5_μm_thick_by_direct_absorption_percent": 6.5}, "structure": {"cell": {"a": 5.856, "b": 14.081, "c": 5.586}, "sites": [["Pb", "4c", 0, 0.0982, 0.25], ["Sb", "4c", 0, 0.4325, 0.25], ["O", "8e", 0.2805, 0, 0], ["At", "4c", 0, 0.757, 0.25]], "relaxed_in": "r²SCAN", "starting_structure": "a guess, made by putting other elements into another crystal's structure, with its cell estimated from like compounds, by learned potentials and a fit to DFT's volumes"}, "ground_state": {"method": "r²SCAN", "program": "dft", "energy_above_hull_meV_per_atom": 0, "magnetic_order": "none"}, "notes_on_the_results": {"notes": ["Every transition is moved up by 0.40 eV, which makes the least direct gap 2.65 eV, as in HSE06. The band gap in HSE06 is 2.11 eV, and without phonons nothing is absorbed between the two.", "The transition across r²SCAN's least direct gap, at Γ, is forbidden or nearly so: its Kane energy 2|p|²/m is under 0.01 eV. The first transition at that point whose mean Kane energy is 1 eV or more lies 0.04 eV higher.", "Some polarisation reaches 1 per μm at 2.67 eV, and at 2.97 eV all of them do, a spread of 0.30 eV. By axis, it is first reached at 2.67 eV along a, 2.74 eV along b and 2.97 eV along c.", "Up to 10 eV, the mean ε₂, smoothed by 0.1 eV, has peaks of 7.4 at 3.8 eV and 12 at 5.4 eV.", "The mean index rises by 0.2262 from 656 to 486 nm, for an Abbe number of 8.0, which doesn't count, since the crystal absorbs at or near those wavelengths.", "Sunlight (AM1.5G) offers 12.2 mA/cm² above the band gap of 2.11 eV, of which a film 500 nm thick on a mirror, with no reflection at its front, absorbs 4.0 by direct transitions. With only the radiative loss of a perfect absorber with that gap, a film's efficiency would be 6.5%. With so indirect a gap a real film also absorbs with a phonon's help, as silicon does, and could be far more efficient.", "Spin–orbit coupling, which is left out, narrows the least direct gap by 0.86 eV, and may move the onsets by as much. The absorption at 589 nm could then be much stronger. A solar cell's efficiency could be far from this one."]}, "run_times": {"this_property": ["HSE06 single point with band energies (10 atoms, 48 k-points, bands at 4 k-points): 18 s on 16 vCPUs (AMD EPYC).", "r²SCAN single point with independent-particle optics, 2 runs (10 atoms, 80 k-points): 37 s (1 k-point for the optics, 18 empty bands) and 8.6 min (44 empty bands, k·p interpolation between the k-points) on 4 vCPUs (Intel Xeon).", "Together these used 42 vCPU-minutes."]}}